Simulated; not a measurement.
{"defect": "a vacancy of N", "passivant": "2 F", "place": "1.5 Å into the Al₀.₂₅Ga₀.₇₅N from interface 1, the Ga face, (0001), of Al₀.₂₅Ga₀.₇₅N under Al₂O₃", "stack": "Al₂O₃ on Al₀.₂₅Ga₀.₇₅N(0001)", "series": ["the passivants of one N vacancy (at N122, a vacancy of N) in a stack of Al₂O₃ on Al₀.₂₅Ga₀.₇₅N(0001), by the passivant"], "model": "The clean cell has 285 atoms and is 11.5 × 11.5 Å in the plane. It repeats 13 Å of Al₀.₂₅Ga₀.₇₅N and 11 Å of amorphous Al₂O₃, with no vacuum. The cell is a periodic stack of 13 Å of Al₀.₂₅Ga₀.₇₅N(0001), at GaN's r²SCAN lattice in the plane, and 11 Å of amorphous Al₂O₃, of about 3.2 g/cm³. The alloy's Al atoms lie at random, while its band edges are those of an ordered crystal. The channel's two faces have 12 N–Al, 10 Ga–O, 4 Al–O, 3 N–H and 1 Ga–H bonds. The film has just enough oxygen to close every shell. The learned potentials NEP89 and PET-MAD melted the film and cooled it over about 110 ps, with restraints that kept the faces' chosen bonds, the layers and a small dipole, and hindered its crystallising. It was chosen from several such quenches for a clean gap and a weak field in the channel, in r²SCAN, as Al₂O₃ on GaN(0001), whose elements were then changed. r²SCAN made and undid 24 defects in it, to let it settle, and relaxed its atoms and its period. A real interface has many local structures, and this is only one model. The disorder of so small a cell leaves a built-in field of about 0.6 V/nm in the film, in HSE06, which shifts its levels with depth. The Al₂O₃ has partly ordered, following the crystal, with its O in five planes, so it is no true glass, though its band edges are taken as the glass's.", "method": "Plane-wave PAW DFT in our DFT code, with waves that fade out about a cutoff of 510 eV and end at 561, the one k-point (¼, ¼, ¼) and 0.01 eV of Gaussian smearing. The meta-GGA r²SCAN and the screened hybrid HSE06 each relaxed all the atoms, at a fixed lattice. The learned potential PET-MAD, which knows no charge, relaxed 86 starts of the bare defect and 64 with the passivant, and proposed their forms. Rough neutral single points, and then the relaxed states' orbitals, suggested which charges could be stable with the Fermi level between about -0.2 and 5.2 eV on HSE06's scale below. No charge past ±4 was tried, nor past ±2 in a cell that differs from the clean one only by an O atom or an added H. r²SCAN relaxed the likeliest forms, and any that were built by rule, with the charge +3, +2, +1, 0, −1, −2, −3 or −4 when bare and +3, +2, +1, 0, −1, −2, −3 or −4 with the passivant. In each charge that the bare defect or the passivated one held, it also relaxed any new form among the lowest two that another learned potential found from those forms and 32 or more distortions. For the bare and the passivated defect that search had two rounds, whose starts and forms are counted together, repeats included. The second had more and other distortions, and handed up to twice as many forms to r²SCAN. The search also started again from lower forms that other searches of this cell had reached. The bare defect's new moves were then tried in the passivated cell too. After that, each cell was started from the other's stable states, with the passivant taken out or put in as ions. In the end, in the model of the images, one Gaussian and its dipole were replaced, unless that gave a lower energy, by three Gaussian charges of either sign, at the defect's centre and 4 Å above and below it, which add up to its own and are fitted to the far atoms' potential. The forms were then ranked again. HSE06 relaxed the lowest of them, and further starts. Each charge's lowest state was then solved again with a free spin and a search for lower electronic states. A charge counts only if it stays at the defect, and its periodic images are removed by this study's own solution of Komsa and Pasquarello's model for layered dielectrics. The single points are only of the charges that HSE06 holds. So small a cell can't show a shallow level. A layer's band edges are calculated apart, in the same functional on a k-mesh, and lined up by the potential at its inner atoms. They are the bulk material's, and lack a thin layer's confinement, though a monolayer's are those of the lone sheet. A crystal's have r²SCAN's shift from spin–orbit coupling, which nothing else has, and a glass's lie in the tails of its bands. No energy has vibrations or temperature.", "known_errors": "Against 10 measured activation energies of H₂'s reaction with dangling bonds and of the H's loss, with zero-point terms, HSE06 was 0.35 eV off on average (16% of their size). That missed our marks, but beat predicting no change between like cases. The others' mean misses were: HISS 0.36 eV (17%), r²SCAN 0.39 eV (18%). At the Si and Ge of a channel, its barriers counted from H₂ in the gas were on average 0.33 eV too low (21%), and its energies to free an H atom 0.48 eV too high (18%). Some of the measured barriers count from H₂ dissolved in the oxide, which could move that first error by 0.1 eV (6%) either way. Those are all in Si, SiGe, SiC or SiO₂, and no other material's, passivant's or step's energy was checked. r²SCAN's anharmonic X–H stretches were on average 2.6% from 12 measured ones, some of them on free surfaces. That failed our check, as it did no better between like cases than predicting no change. Against 10 measured levels of dangling bonds at Si and SiC under SiO₂, HSE06 was 0.58 eV off on average (28% of the gap). That failed our check, as it did no better between like cases than predicting no change. On Si its +1/0 levels were on average 0.31 eV too low (28%), and its 0/−1 levels 0.13 eV too high (12%). On SiC those of a C adatom over a second-layer C, which may not be the measured centre, were 2.01 eV too high (62%). On the hollow site, which was tried afterwards, its +1/0 level was 0.43 eV too low (13%), and its 0/−1 level 0.92 eV too high (28%). Against 46 measured levels of main-group defects in bulk crystals, placed in the middle of such stacks' channels, HSE06 gave a value for 43, and was 0.13 eV off on average (7% of the gap). That missed our marks, but beat predicting no change between like cases. Against 24 measured levels of transition metals placed likewise, HSE06 was 0.18 eV off on average (13% of the gap). That passed our check. Against 9 measured levels in insulators, which are less surely assigned, HSE06 gave a value for 7, and was 0.54 eV off on average (8% of the insulator's calculated gap), mostly too low. That missed our marks, but beat predicting no change between like cases. Against 36 measured valence offsets at insulators, HSE06 was 0.73 eV off on average (36% of their size), mostly too low. That missed our marks, but beat predicting no change between like cases. HSE06's isotropic hyperfine couplings were a median of 22% from 9 measured ones. That missed our marks, but beat predicting no change between like cases. This stack's HSE06 barrier for holes from Al₀.₂₅Ga₀.₇₅N into amorphous Al₂O₃, at its (0001) face, is 0.77 eV (77%) under the median of 2 laboratories' measurements. This stack's HSE06 barrier for electrons from Al₀.₂₅Ga₀.₇₅N into amorphous Al₂O₃, at its (0001) face, is 0.64 eV (30%) under one laboratory's measurement. A 4×4 k-mesh moved r²SCAN's formation energies of seven defects by up to 0.03 eV (about 1%) in a stack on Si that is 12 Å wide, and a Si vacancy's by 0.18 eV (about 5%) in one of 11 Å. The search for forms had one round unless the method says two, and it can miss a lower one, above all in a glass. After one round, a harder search put some charge over 0.1 eV lower in r²SCAN in 18 of 70 random defects, by 0.55 eV on average (19% of those formation energies) and up to 1.3. After two, a third round did so in 8 of 50 others, by 0.47 eV on average (23% of those formation energies) and up to 1.0. A state with fewer than two unpaired electrons had our DFT code's light search for lower electronic states, and its standard one lowered none of 180 such states. In 139 defects, VASP's r²SCAN levels on the same structures differed by 0.02 eV on average (0.8% of the first layer's HSE06 gap). In 73 cases drawn at random, a wider search from another seed found a passivated form over 0.1 eV lower in r²SCAN for 21, by up to 3.44 eV (74% of its binding energy). In 69 cases, VASP's r²SCAN binding energy on the same structures differed by 0.03 eV on average (0.5%).", "notes": ["In HSE06's charge 0 the passivant has left the defect's own atoms, and bonds to Al186, Al213 and Al279.", "In HSE06's charge −1 the passivant has left the defect's own atoms, and bonds to Al186, Al213 and Al279.", "The lone interstitial: In HSE06's charge −1 it brings the new bonds Ga76–F286, Ga77–F286 and Al83–F286. Charge +3 and +2 is lower in part of the gap, with holes in a new bond between two of the stack's anions beside the F.", "At a level outside the gap of Al₀.₂₅Ga₀.₇₅N, one of the two charges would in time give its carrier to those bands. It stays at the defect here, since this thin cell's gap is wider or its own atoms hold it.", "Bare: In HSE06's charge +3, +2 and +1 a neighbouring O has moved into the vacant site and left its own, which makes another defect. So a level between such a charge and another joins two different defects.", "Bare: In HSE06 these atoms have left their sites in the clean stack, by up to 2.6 Å: in charge +3, O181. The energies and levels of such a charge include that rearrangement.", "With the passivant: In HSE06's charge +1, 0 and −1 a neighbouring O has moved into the vacant site and left its own, which makes another defect. So a level between such a charge and another joins two different defects.", "With the passivant: The defect may have further levels in its own layer's wider gap, since a charge whose orbital lies in the bands of Al₀.₂₅Ga₀.₇₅N can't be kept on it here.", "With the passivant: A level within about 1 eV of an edge of amorphous Al₂O₃ may be that of a carrier which the glass traps by itself, beside the defect.", "With the passivant: In charge +1 it lies 0.1 Å into the amorphous Al₂O₃ from interface 1, the Ga face, (0001), of Al₀.₂₅Ga₀.₇₅N under Al₂O₃.", "With the passivant: In charge 0 it lies 0.3 Å into the amorphous Al₂O₃ from interface 1, the Ga face, (0001), of Al₀.₂₅Ga₀.₇₅N under Al₂O₃.", "With the passivant: In charge −1 it lies 0.4 Å into the amorphous Al₂O₃ from interface 1, the Ga face, (0001), of Al₀.₂₅Ga₀.₇₅N under Al₂O₃.", "With the passivant: In charge −2 it lies 0.4 Å into the Al₀.₂₅Ga₀.₇₅N from interface 1, the Ga face, (0001), of Al₀.₂₅Ga₀.₇₅N under Al₂O₃.", "With the passivant: In charge −3 it lies 0.3 Å into the Al₀.₂₅Ga₀.₇₅N from interface 1, the Ga face, (0001), of Al₀.₂₅Ga₀.₇₅N under Al₂O₃."], "conventions": "Edges, levels and orbitals count from each functional's own valence edge of Al₀.₂₅Ga₀.₇₅N, where that layer comes nearest to the bare defect, though a lone interstitial inside that layer counts from the edge at its own place. A built-in field makes that edge vary with depth, which moves any energy that changes the charge. A binding energy is what it takes to remove the passivant, and a reaction energy is negative where passivation gives energy off. An energy at an edge or at mid-gap has the Fermi level there in Al₀.₂₅Ga₀.₇₅N, and each defect in its lowest held charge. Atoms keep their numbers in the clean stack, added ones follow those, and z runs across the layers. Each near atom is at its periodic image nearest the defect, so a bond may cross the cell's edge. An IAO charge is an atom's charge in our DFT code's intrinsic atomic orbitals.", "band_edges_eV": {"HSE06": {"Al₀.₂₅Ga₀.₇₅N": {"valence": 0.0, "conduction": 3.71}, "amorphous Al₂O₃": {"valence": -0.22, "conduction": 5.22}}, "HISS": {"Al₀.₂₅Ga₀.₇₅N": {"valence": 0.0, "conduction": 4.6}, "amorphous Al₂O₃": {"valence": -0.44, "conduction": 6.07}}, "TASK": {"Al₀.₂₅Ga₀.₇₅N": {"valence": 0.0, "conduction": 3.67}, "amorphous Al₂O₃": {"valence": -0.07, "conduction": 6.05}}, "r²SCAN": {"Al₀.₂₅Ga₀.₇₅N": {"valence": 0.0, "conduction": 2.89}, "amorphous Al₂O₃": {"valence": 0.03, "conduction": 4.41}}, "G₀W₀ from HSE06, in the bulk crystal, on HSE06's scale, with no like correction to the defect's levels": {"known_error": "G₀W₀'s edges aren't shown to be better than the hybrids'. It has no vertex terms or vibrations, its gap of Si is 1.41 eV, or 26% over the 1.12 measured at room temperature, and a start from r²SCAN made seven crystals' gaps 6 to 15% narrower.", "Al₀.₂₅Ga₀.₇₅N": {"valence": -0.83, "conduction": 3.65}}}, "binding_energy_eV": {"against 2 free F atoms": {"with both in charge +1": {"HSE06": 9.49, "HISS": 9.84, "r²SCAN": 10.11}, "with both in charge 0": {"HSE06": 10.06, "HISS": 10.46, "r²SCAN": 10.74}, "with both in charge −1": {"HSE06": 10.21, "HISS": 10.62, "r²SCAN": 10.88}, "with both in charge −2": {"HSE06": 9.1, "HISS": 9.51, "r²SCAN": 9.74}, "with both in charge −3": {"HSE06": 9.57, "HISS": 9.98, "r²SCAN": 10.2}, "at the valence edge": {"HSE06": 5.24, "HISS": 4.59, "r²SCAN": 7.1}, "at mid-gap": {"HSE06": 8.95, "HISS": 9.19, "r²SCAN": 10.0}, "at the conduction edge": {"HSE06": 10.21, "HISS": 10.62, "r²SCAN": 10.42}}, "against 2 separate atoms of interstitial F, as found at one place 5.1 Å into the Al₀.₂₅Ga₀.₇₅N": {"at the valence edge, with that as the fluoride ion": {"HSE06": 7.76, "r²SCAN": 7.79}, "at mid-gap, with that as the fluoride ion": {"HSE06": 7.76, "r²SCAN": 7.79}, "at the conduction edge, with that as the fluoride ion": {"HSE06": 5.3, "r²SCAN": 5.32}, "at the valence edge, with that in its lowest charge, which in HSE06 is +3": {"HSE06": -0.47, "r²SCAN": 4.43}}}, "reaction_energy_at_mid-gap_eV": {"exchanging atoms with F₂ molecules": {"HSE06": -7.4, "HISS": -7.89, "r²SCAN": -8.29}, "from 2 HF, giving off H₂": {"HSE06": -1.59, "HISS": -1.81, "r²SCAN": -2.65}}, "effect on the gap of Al₀.₂₅Ga₀.₇₅N": {"bare, it has a deep level in the gap; with the passivant, it has a deep level in the gap": ["HSE06", "HISS", "TASK", "r²SCAN"]}, "lowest_held_charges_as_the_Fermi_level_rises_through_that_gap": {"bare": {"HSE06": ["+3", "+1", "−1"], "HISS": ["+3", "+1", "−1"], "TASK": ["+3", "+1", "−1"], "r²SCAN": ["+3", "+1"]}, "passivated": {"HSE06": ["+1", "−1"], "HISS": ["+1", "−1"], "TASK": ["+1", "−1"], "r²SCAN": ["+1", "−1"]}}, "charge_transition_levels_eV": {"bare": {"+3/+2, which are never the lowest together in HSE06": {"HSE06": 2.79, "HISS": 3.3, "TASK": 2.34, "r²SCAN": 2.1}, "+3/+1": {"HSE06": 2.12, "HISS": 2.62, "TASK": 1.69, "r²SCAN": 1.5}, "+2/+1, which are never the lowest together in HSE06": {"HSE06": 1.45, "HISS": 1.95, "TASK": 1.03, "r²SCAN": 0.91}, "+1/0, which are never the lowest together in HSE06": {"HSE06": 4.08, "HISS": 4.69, "TASK": 3.75, "r²SCAN": 3.46}, "+1/−1": {"HSE06": 3.71, "HISS": 4.28, "TASK": 3.37, "r²SCAN": 3.12}, "0/−1, which are never the lowest together in HSE06": {"HSE06": 3.33, "HISS": 3.88, "TASK": 2.98, "r²SCAN": 2.78}, "−1/−2": {"HSE06": 4.32, "HISS": 4.9, "TASK": 4.03, "r²SCAN": 3.65}, "−2/−3": {"HSE06": 4.36, "HISS": 4.94, "TASK": 4.02, "r²SCAN": 3.78}}, "passivated": {"+1/0, which are never the lowest together in HSE06": {"HSE06": 3.51, "HISS": 4.07, "TASK": 3.13, "r²SCAN": 2.84}, "+1/−1": {"HSE06": 3.35, "HISS": 3.9, "TASK": 3.08, "r²SCAN": 2.74}, "0/−1, which are never the lowest together in HSE06": {"HSE06": 3.18, "HISS": 3.72, "TASK": 3.04, "r²SCAN": 2.64}, "−1/−2, which are never the lowest together in HSE06": {"HSE06": 5.43, "HISS": 6.01, "TASK": 5.08, "r²SCAN": 4.78}, "−1/−3": {"HSE06": 4.66, "HISS": 5.23, "TASK": 4.3, "r²SCAN": 4.05}, "−2/−3, which are never the lowest together in HSE06": {"HSE06": 3.9, "HISS": 4.46, "TASK": 3.52, "r²SCAN": 3.32}}}, "agreement_of_the_functionals": {"spread_of_the_binding_energy_at_mid-gap": "1.05 eV, or 12% of HSE06's binding energy", "all_give_the_reaction_with_the_elements_one_sign": true}, "bare_at_mid-gap_in_HSE06": [{"charge": "+3", "net_spin_moment_mu_B": 0, "atoms": [{"atom": "Al143", "bonds_angstrom": {"O158": 1.802, "N125": 1.873, "N129": 1.892, "O155": 1.925}, "bond_angles_degrees": [99.3, 107.4, 108.5, 109.1, 114.1, 117.5], "iao_charge": 1.2, "iao_charge_in_the_clean_stack": 1.15}, {"atom": "Ga140", "bonds_angstrom": {"N127": 1.9, "O152": 1.907, "N126": 1.917, "O155": 2.025}, "bond_angles_degrees": [93.1, 98.8, 107.1, 112.7, 112.9, 130.6], "iao_charge": 1.0, "iao_charge_in_the_clean_stack": 0.94}, {"atom": "Ga137", "bonds_angstrom": {"N121": 1.907, "N123": 1.91, "O181": 2.016, "O155": 2.025}, "bond_angles_degrees": [103.4, 105.1, 106.6, 107.0, 116.4, 118.9], "iao_charge": 0.99, "iao_charge_in_the_clean_stack": 0.92}, {"atom": "Ga107", "bonds_angstrom": {"N98": 1.906, "N95": 1.911, "N92": 1.914, "O155": 2.136}, "bond_angles_degrees": [102.2, 105.3, 107.4, 111.8, 113.4, 115.6], "iao_charge": 0.9, "iao_charge_in_the_clean_stack": 0.85}, {"atom": "O152", "bonds_angstrom": {"Al213": 1.813, "Al279": 1.854, "Ga140": 1.907}, "bond_angles_degrees": [93.5, 115.9, 147.7], "iao_charge": -0.84, "iao_charge_in_the_clean_stack": -0.83}, {"atom": "Al196", "bonds_angstrom": {"O153": 1.769, "O163": 1.791, "O234": 1.852, "O181": 1.863}, "bond_angles_degrees": [82.7, 96.2, 107.6, 109.5, 118.9, 137.9], "iao_charge": 1.39, "iao_charge_in_the_clean_stack": 1.34}, {"atom": "O155", "bonds_angstrom": {"Al143": 1.925, "Ga137": 2.025, "Ga140": 2.025, "Ga107": 2.136}, "bond_angles_degrees": [103.3, 107.2, 107.4, 109.9, 112.0, 116.1], "iao_charge": -0.73, "iao_charge_in_the_clean_stack": -0.85}, {"atom": "Al213", "bonds_angstrom": {"O212": 1.783, "O238": 1.789, "O181": 1.806, "O152": 1.813}, "bond_angles_degrees": [92.0, 107.4, 108.8, 110.8, 118.3, 119.3], "iao_charge": 1.33, "iao_charge_in_the_clean_stack": 1.33}], "distances_across_the_defect_angstrom": {"Ga140–Ga107": 3.26, "Ga140–Ga137": 3.26, "Al143–Ga140": 3.28, "Al143–Ga107": 3.33, "Ga137–Ga107": 3.35, "Al143–Ga137": 3.35}, "new_bonds_angstrom": {"Ga107–O155": 2.14, "Ga137–O155": 2.02, "Ga137–O181": 2.02, "Ga140–O152": 1.91, "Al143–O155": 1.93, "O152–Al279": 1.85, "O181–Al213": 1.81}, "broken_bonds_angstrom": {"Ga137–O152": 3.13, "O152–Al196": 4.64, "O155–Al213": 3.7, "O155–Al279": 4.58, "Al173–O263": 2.46, "O181–Al209": 4.66, "O181–Al252": 4.04, "Al182–O239": 2.9, "Al226–O260": 2.88}, "largest_move_of_a_host_atom_angstrom": {"within 5 Å": 2.94, "beyond": 0.69}, "included_correction_for_periodic_images_eV": 1.13}], "passivated_in_HSE06": [{"charge": "+1", "net_spin_moment_mu_B": 0, "atoms": [{"atom": "F286", "bonds_angstrom": {"Al279": 1.839, "Ga140": 1.959}, "bond_angles_degrees": [129.1], "iao_charge": -0.47}, {"atom": "F287", "bonds_angstrom": {"Al186": 1.865, "Ga136": 2.15}, "bond_angles_degrees": [137.4], "iao_charge": -0.52}, {"atom": "Al143", "bonds_angstrom": {"O158": 1.789, "N125": 1.869, "N129": 1.899, "O155": 1.95}, "bond_angles_degrees": [100.0, 106.2, 108.2, 109.3, 115.5, 116.4], "iao_charge": 1.2, "iao_charge_in_the_clean_stack": 1.15}, {"atom": "Ga140", "bonds_angstrom": {"N126": 1.867, "N127": 1.877, "F286": 1.959, "O155": 1.976}, "bond_angles_degrees": [92.4, 94.9, 109.5, 115.2, 119.8, 122.0], "iao_charge": 1.03, "iao_charge_in_the_clean_stack": 0.94}, {"atom": "Ga137", "bonds_angstrom": {"O152": 1.853, "N121": 1.916, "N123": 1.932, "O155": 2.057}, "bond_angles_degrees": [104.8, 105.3, 106.2, 109.3, 114.3, 117.2], "iao_charge": 0.98, "iao_charge_in_the_clean_stack": 0.92}, {"atom": "Ga107", "bonds_angstrom": {"N98": 1.903, "N92": 1.913, "N95": 1.92, "O155": 2.131}, "bond_angles_degrees": [103.4, 105.6, 105.6, 111.7, 113.5, 115.8], "iao_charge": 0.89, "iao_charge_in_the_clean_stack": 0.85}, {"atom": "O155", "bonds_angstrom": {"Al143": 1.95, "Ga140": 1.976, "Ga137": 2.057, "Ga107": 2.131}, "bond_angles_degrees": [99.7, 106.9, 109.9, 110.9, 113.4, 114.9], "iao_charge": -0.73, "iao_charge_in_the_clean_stack": -0.85}, {"atom": "Al213", "bonds_angstrom": {"O212": 1.789, "O181": 1.79, "O152": 1.794, "O238": 1.816}, "bond_angles_degrees": [87.7, 106.2, 113.0, 114.4, 115.1, 117.8], "iao_charge": 1.33, "iao_charge_in_the_clean_stack": 1.33}], "distances_across_the_defect_angstrom": {"Ga140–Ga107": 3.14, "Al143–Ga140": 3.31, "Ga140–Ga137": 3.32, "Al143–Ga107": 3.34, "Al143–Ga137": 3.35, "Ga137–Ga107": 3.36}, "new_bonds_angstrom": {"Ga107–O155": 2.13, "Ga136–F287": 2.15, "Ga137–O155": 2.06, "Ga140–F286": 1.96, "Al143–O155": 1.95, "O181–Al213": 1.79, "Al186–F287": 1.87, "Al279–F286": 1.84}, "broken_bonds_angstrom": {"O155–Al213": 4.36, "O155–Al279": 4.61, "O181–Al209": 2.61}, "largest_move_of_a_host_atom_angstrom": {"within 5 Å": 2.93, "beyond": 0.28}, "included_correction_for_periodic_images_eV": 0.13, "near_atoms_angstrom": {"O152": [-0.31, 1.15, 0.7], "Ga137": [-0.15, 1.0, -1.14], "O155": [1.21, -0.41, -1.76], "O158": [0.97, -1.95, 0.64], "Al213": [0.51, 1.06, 2.29], "N121": [-1.87, 0.38, -1.73], "Al143": [0.81, -2.2, -1.12], "F286": [2.73, 0.7, 0.45], "Ga136": [-2.29, -1.47, -0.89], "O151": [-1.73, -2.35, 0.72], "O212": [0.85, -0.6, 2.85], "O225": [-1.67, -0.6, 2.75], "N123": [0.48, 2.68, -1.87], "N125": [-0.88, -2.68, -1.75], "Ga140": [3.06, 0.21, -1.42], "F287": [-3.39, -0.6, 0.73], "O181": [-0.93, 1.83, 3.01], "O163": [-3.31, 1.89, 0.62], "O238": [1.9, 2.2, 2.59], "Ga107": [1.21, -0.38, -3.89], "O171": [3.3, -0.81, 2.49], "Al279": [3.43, 2.1, 1.42], "O156": [2.51, 3.43, 0.49], "N127": [3.42, 1.98, -1.91], "N129": [2.12, -3.34, -1.9], "Al186": [-3.48, -0.79, 2.59], "N92": [-0.12, 0.93, -4.31], "N126": [4.26, -1.14, -1.89], "N98": [0.83, -2.16, -4.43], "N95": [2.99, 0.15, -4.4], "O272": [-5.12, 0.05, 2.32], "H159": [5.66, -0.63, 0.32]}}, {"charge": "0", "net_spin_moment_mu_B": 1, "atoms": [{"atom": "F286", "bonds_angstrom": {"Al279": 1.793, "Al213": 1.926}, "bond_angles_degrees": [108.8], "iao_charge": -0.49}, {"atom": "F287", "bonds_angstrom": {"Al186": 1.85}, "iao_charge": -0.53}, {"atom": "Al143", "bonds_angstrom": {"O158": 1.804, "N125": 1.878, "O155": 1.905, "N129": 1.912}, "bond_angles_degrees": [102.5, 105.4, 108.0, 108.4, 115.6, 116.0], "iao_charge": 1.19, "iao_charge_in_the_clean_stack": 1.15}, {"atom": "Ga140", "bonds_angstrom": {"N126": 1.925, "N127": 1.967, "O155": 2.186}, "bond_angles_degrees": [104.4, 107.8, 113.4], "iao_charge": 0.66, "iao_charge_in_the_clean_stack": 0.94}, {"atom": "Ga137", "bonds_angstrom": {"O152": 1.857, "N121": 1.924, "N123": 1.937, "O155": 2.014}, "bond_angles_degrees": [103.2, 104.0, 106.7, 107.7, 117.0, 118.9], "iao_charge": 0.98, "iao_charge_in_the_clean_stack": 0.92}, {"atom": "Ga107", "bonds_angstrom": {"N98": 1.918, "N95": 1.929, "N92": 1.931, "O155": 2.016}, "bond_angles_degrees": [103.4, 105.5, 109.9, 110.7, 112.2, 114.8], "iao_charge": 0.9, "iao_charge_in_the_clean_stack": 0.85}, {"atom": "O155", "bonds_angstrom": {"Al143": 1.905, "Ga137": 2.014, "Ga107": 2.016, "Ga140": 2.186}, "bond_angles_degrees": [103.8, 104.6, 108.2, 109.8, 113.9, 115.6], "iao_charge": -0.74, "iao_charge_in_the_clean_stack": -0.85}, {"atom": "Al213", "bonds_angstrom": {"O212": 1.82, "O152": 1.823, "O181": 1.843, "F286": 1.926, "O238": 1.996}, "iao_charge": 1.33, "iao_charge_in_the_clean_stack": 1.33}], "distances_across_the_defect_angstrom": {"Al143–Ga140": 3.24, "Al143–Ga107": 3.29, "Ga137–Ga107": 3.3, "Ga140–Ga107": 3.31, "Al143–Ga137": 3.32, "Ga140–Ga137": 3.4}, "new_bonds_angstrom": {"Ga107–O155": 2.02, "Ga137–O155": 2.01, "Al143–O155": 1.91, "O181–Al213": 1.84, "Al186–F287": 1.85, "Al213–F286": 1.93, "Al214–O238": 2.12, "Al279–F286": 1.79}, "broken_bonds_angstrom": {"O155–Al213": 4.35, "O155–Al279": 4.87, "O181–Al209": 2.7}, "largest_move_of_a_host_atom_angstrom": {"within 5 Å": 3.07, "beyond": 0.33}, "hirshfeld_spins": {"Ga140": 0.44, "N126": 0.11}, "hyperfine_couplings_MHz": [{"atom": "Ga140", "isotope": "Ga-69", "isotropic": 3717.5, "principal_values": [3623.0, 3629.9, 3899.5]}, {"atom": "F286", "isotope": "F-19", "isotropic": 580.5, "principal_values": [519.3, 520.0, 702.4]}, {"atom": "O155", "isotope": "O-17", "isotropic": -78.1, "principal_values": [-94.2, -70.2, -70.0]}, {"atom": "N126", "isotope": "N-14", "isotropic": 38.0, "principal_values": [31.9, 32.0, 50.2]}], "localised_orbitals": [{"eV": 2.03, "spin": "up", "filling": 1.0, "share_on_the_near_atoms": 0.61, "largest_shares": {"Ga140": 0.41, "N126": 0.12, "F286": 0.08, "N127": 0.07}}, {"eV": 3.96, "spin": "down", "filling": 0.0, "share_on_the_near_atoms": 0.51, "largest_shares": {"Ga140": 0.3, "N126": 0.08, "O155": 0.06, "N127": 0.06}}], "included_correction_for_periodic_images_eV": 0.0}, {"charge": "−1", "net_spin_moment_mu_B": 0, "atoms": [{"atom": "F286", "bonds_angstrom": {"Al279": 1.786, "Al213": 1.824}, "bond_angles_degrees": [116.6], "iao_charge": -0.48}, {"atom": "F287", "bonds_angstrom": {"Al186": 1.823}, "iao_charge": -0.54}, {"atom": "Al143", "bonds_angstrom": {"O158": 1.809, "O155": 1.859, "N125": 1.89, "N129": 1.928}, "bond_angles_degrees": [101.7, 106.2, 107.3, 110.1, 114.4, 116.1], "iao_charge": 1.18, "iao_charge_in_the_clean_stack": 1.15}, {"atom": "Ga140", "bonds_angstrom": {"N126": 2.004, "N127": 2.171}, "bond_angles_degrees": [103.6], "iao_charge": 0.39, "iao_charge_in_the_clean_stack": 0.94}, {"atom": "Ga137", "bonds_angstrom": {"O152": 1.871, "N121": 1.933, "N123": 1.944, "O155": 1.954}, "bond_angles_degrees": [100.8, 102.3, 105.8, 109.9, 116.4, 122.1], "iao_charge": 0.99, "iao_charge_in_the_clean_stack": 0.92}, {"atom": "Ga107", "bonds_angstrom": {"N98": 1.932, "N95": 1.936, "N92": 1.946, "O155": 1.947}, "bond_angles_degrees": [102.2, 104.7, 108.6, 111.2, 113.8, 116.1], "iao_charge": 0.91, "iao_charge_in_the_clean_stack": 0.85}, {"atom": "O155", "bonds_angstrom": {"Al143": 1.859, "Ga107": 1.947, "Ga137": 1.954}, "bond_angles_degrees": [113.3, 117.2, 118.6], "iao_charge": -0.76, "iao_charge_in_the_clean_stack": -0.85}, {"atom": "Al213", "bonds_angstrom": {"O212": 1.813, "F286": 1.824, "O152": 1.826, "O181": 1.832, "O238": 2.131}, "iao_charge": 1.34, "iao_charge_in_the_clean_stack": 1.33}], "distances_across_the_defect_angstrom": {"Al143–Ga140": 3.2, "Al143–Ga107": 3.25, "Ga137–Ga107": 3.26, "Al143–Ga137": 3.28, "Ga140–Ga137": 3.53, "Ga140–Ga107": 3.55}, "new_bonds_angstrom": {"Ga107–O155": 1.95, "Ga137–O155": 1.95, "Al143–O155": 1.86, "O181–Al213": 1.83, "Al186–F287": 1.82, "Al213–F286": 1.82, "Al214–O238": 2.0, "Al279–F286": 1.79}, "broken_bonds_angstrom": {"Ga140–O155": 2.49, "O155–Al213": 4.42, "O155–Al279": 5.03, "O181–Al209": 2.68}, "largest_move_of_a_host_atom_angstrom": {"within 5 Å": 3.19, "beyond": 0.34}, "localised_orbitals": [{"eV": 2.38, "spin": "both", "filling": 1.0, "share_on_the_near_atoms": 0.56, "largest_shares": {"Ga140": 0.4, "N126": 0.13, "N127": 0.07, "Al228": 0.06}}], "included_correction_for_periodic_images_eV": 0.13}, {"charge": "−2", "net_spin_moment_mu_B": 1, "atoms": [{"atom": "F286", "bonds_angstrom": {"Al148": 2.0, "Ga136": 2.046}, "bond_angles_degrees": [97.5], "iao_charge": -0.51}, {"atom": "F287", "bonds_angstrom": {"Al143": 1.881, "Ga140": 1.97, "Al228": 2.002}, "bond_angles_degrees": [96.0, 120.3, 143.7], "iao_charge": -0.45}, {"atom": "Al143", "bonds_angstrom": {"O158": 1.798, "F287": 1.881, "N125": 1.886, "N129": 1.927}, "bond_angles_degrees": [75.4, 88.1, 106.2, 112.5, 122.5, 153.8], "iao_charge": 1.17, "iao_charge_in_the_clean_stack": 1.15}, {"atom": "Ga140", "bonds_angstrom": {"N127": 1.945, "F287": 1.97, "N126": 1.995, "O155": 2.207, "Ga107": 2.687}, "iao_charge": 0.75, "iao_charge_in_the_clean_stack": 0.94}, {"atom": "Ga137", "bonds_angstrom": {"N121": 1.952, "O152": 1.997, "N123": 2.031}, "bond_angles_degrees": [100.6, 104.6, 109.8], "iao_charge": 0.55, "iao_charge_in_the_clean_stack": 0.92}, {"atom": "Ga107", "bonds_angstrom": {"N95": 1.99, "N98": 2.011, "N92": 2.011, "Ga140": 2.687}, "bond_angles_degrees": [79.7, 104.9, 105.7, 107.8, 123.5, 127.4], "iao_charge": 0.51, "iao_charge_in_the_clean_stack": 0.85}], "distances_across_the_defect_angstrom": {"Ga140–Ga107": 2.69, "Ga140–Ga137": 3.01, "Ga137–Ga107": 3.13, "Al143–Ga140": 3.34, "Al143–Ga137": 3.36, "Al143–Ga107": 3.49}, "new_bonds_angstrom": {"Ga107–Ga140": 2.69, "Ga136–F286": 2.05, "Ga140–F287": 1.97, "Al143–F287": 1.88, "Al148–F286": 2.0, "Al214–O238": 2.18, "Al228–F287": 2.0}, "largest_move_of_a_host_atom_angstrom": {"within 5 Å": 0.59, "beyond": 0.24}, "hirshfeld_spins": {"Ga137": 0.31, "Ga107": 0.11, "Ga140": 0.07, "N121": 0.07}, "hyperfine_couplings_MHz": [{"atom": "Ga137", "isotope": "Ga-69", "isotropic": 2572.6, "principal_values": [2505.3, 2510.0, 2702.5]}, {"atom": "Ga107", "isotope": "Ga-69", "isotropic": 865.1, "principal_values": [833.7, 839.3, 922.3]}, {"atom": "Ga140", "isotope": "Ga-69", "isotropic": 160.1, "principal_values": [137.8, 142.7, 199.9]}, {"atom": "O152", "isotope": "O-17", "isotropic": -70.4, "principal_values": [-86.7, -62.4, -62.1]}], "localised_orbitals": [{"eV": 0.93, "spin": "up", "filling": 1.0, "share_on_the_near_atoms": 0.61, "largest_shares": {"Ga107": 0.13, "Ga137": 0.12, "Ga140": 0.1, "N126": 0.07}}, {"eV": 1.28, "spin": "down", "filling": 1.0, "share_on_the_near_atoms": 0.62, "largest_shares": {"Ga107": 0.18, "Ga140": 0.14, "Ga137": 0.11, "N123": 0.05}}, {"eV": 3.27, "spin": "up", "filling": 1.0, "share_on_the_near_atoms": 0.71, "largest_shares": {"Ga137": 0.28, "Ga107": 0.13, "Ga140": 0.08, "N121": 0.06}}, {"eV": 4.73, "spin": "down", "filling": 0.0, "share_on_the_near_atoms": 0.66, "largest_shares": {"Ga137": 0.27, "Ga107": 0.1, "Ga140": 0.07, "N121": 0.06}}], "included_correction_for_periodic_images_eV": 0.4}, {"charge": "−3", "net_spin_moment_mu_B": 0, "atoms": [{"atom": "F286", "bonds_angstrom": {"Al148": 2.009, "Ga136": 2.111}, "bond_angles_degrees": [95.3], "iao_charge": -0.52}, {"atom": "F287", "bonds_angstrom": {"Al228": 1.933, "Ga140": 1.977, "Al143": 2.005}, "bond_angles_degrees": [95.5, 104.5, 159.7], "iao_charge": -0.45}, {"atom": "Al143", "bonds_angstrom": {"O158": 1.819, "N125": 1.933, "F287": 2.005, "N129": 2.073, "Ga137": 2.808}, "iao_charge": 1.0, "iao_charge_in_the_clean_stack": 1.15}, {"atom": "Ga140", "bonds_angstrom": {"N127": 1.959, "N126": 1.971, "F287": 1.977, "Ga107": 2.504}, "bond_angles_degrees": [81.3, 102.0, 104.7, 109.4, 111.7, 139.9], "iao_charge": 0.69, "iao_charge_in_the_clean_stack": 0.94}, {"atom": "Ga137", "bonds_angstrom": {"N121": 1.987, "O152": 2.02, "N123": 2.235, "Al143": 2.808}, "bond_angles_degrees": [93.2, 100.0, 100.6, 105.3, 111.1, 142.4], "iao_charge": 0.43, "iao_charge_in_the_clean_stack": 0.92}, {"atom": "Ga107", "bonds_angstrom": {"N98": 2.008, "N95": 2.01, "N92": 2.017, "Ga140": 2.504}, "bond_angles_degrees": [78.5, 104.0, 107.1, 108.7, 124.8, 126.6], "iao_charge": 0.5, "iao_charge_in_the_clean_stack": 0.85}, {"atom": "O155", "bonds_angstrom": {"Al279": 1.729, "Al213": 1.743}, "bond_angles_degrees": [107.3], "iao_charge": -0.93, "iao_charge_in_the_clean_stack": -0.85}, {"atom": "O238", "bonds_angstrom": {"Al283": 1.767, "Al213": 1.908, "Al214": 2.03}, "bond_angles_degrees": [115.3, 121.2, 123.3], "iao_charge": -0.87, "iao_charge_in_the_clean_stack": -0.88}], "distances_across_the_defect_angstrom": {"Ga140–Ga107": 2.5, "Al143–Ga137": 2.81, "Ga140–Ga137": 3.08, "Al143–Ga140": 3.15, "Ga137–Ga107": 3.22, "Al143–Ga107": 3.37}, "new_bonds_angstrom": {"Ga107–Ga140": 2.5, "Ga136–F286": 2.11, "Ga137–Al143": 2.81, "Ga140–F287": 1.98, "Al143–F287": 2.0, "Al148–F286": 2.01, "Al214–O238": 2.03, "Al228–F287": 1.93}, "broken_bonds_angstrom": {"Ga140–O155": 2.62, "O238–Al279": 2.43}, "largest_move_of_a_host_atom_angstrom": {"within 5 Å": 0.64, "beyond": 0.3}, "localised_orbitals": [{"eV": 0.99, "spin": "both", "filling": 1.0, "share_on_the_near_atoms": 0.66, "largest_shares": {"H159": 0.29, "N126": 0.18, "Ga144": 0.05, "N135": 0.05}}, {"eV": 1.2, "spin": "both", "filling": 1.0, "share_on_the_near_atoms": 0.58, "largest_shares": {"Ga107": 0.11, "Ga140": 0.1, "Ga137": 0.1, "N126": 0.07}}, {"eV": 3.24, "spin": "both", "filling": 1.0, "share_on_the_near_atoms": 0.73, "largest_shares": {"Ga137": 0.25, "Ga107": 0.11, "Al143": 0.1, "Ga140": 0.09}}], "included_correction_for_periodic_images_eV": 0.91}], "higher_forms_with_the_passivant": {"charge +1": {"HSE06": [{"eV_higher": 1.13, "net_spin_moment_mu_B": 0, "new_bonds_angstrom": {"Ga107–F286": 1.99, "Ga137–F286": 2.02, "Ga140–O158": 1.95, "Al143–F287": 1.76, "O212–Al228": 2.04}, "broken_bonds_angstrom": {"O158–Al230": 3.5, "O212–Al231": 2.62}}, {"eV_higher": 1.16, "net_spin_moment_mu_B": 0, "new_bonds_angstrom": {"Ga107–F287": 1.92, "Ga137–F286": 1.93, "Ga140–F287": 1.93, "Al143–F286": 1.81}}], "r²SCAN": [{"eV_higher": 0.29, "net_spin_moment_mu_B": 0, "new_bonds_angstrom": {"Ga107–O155": 2.07, "Ga137–O155": 2.03, "Ga137–O181": 1.87, "Ga140–O152": 2.05, "Ga140–F286": 1.9, "Al143–O155": 1.92, "O152–Al279": 1.82, "O181–Al213": 1.82, "Al196–F287": 1.81, "Al213–F287": 2.03, "Al228–F286": 1.89}, "broken_bonds_angstrom": {"Ga137–O152": 2.87, "O152–Al196": 4.19, "O155–Al213": 3.95, "O155–Al279": 4.61, "Al173–O263": 2.47, "O181–Al209": 4.85, "O181–Al252": 4.03, "Al182–O239": 2.67, "Al226–O260": 2.69}}, {"eV_higher": 1.21, "net_spin_moment_mu_B": 0, "new_bonds_angstrom": {"Ga107–F286": 1.99, "Ga137–F286": 2.02, "Ga140–O158": 1.95, "Al143–F287": 1.77, "O212–Al228": 2.04}, "broken_bonds_angstrom": {"O158–Al230": 3.46, "O212–Al231": 2.58}}, {"eV_higher": 1.32, "net_spin_moment_mu_B": 0, "new_bonds_angstrom": {"Ga107–F286": 1.98, "Ga137–F286": 1.99, "Ga140–O158": 1.93, "Al143–F287": 1.79, "Al178–O217": 2.12, "O181–Al213": 1.99, "O212–Al228": 2.04, "Al230–F287": 2.11}, "broken_bonds_angstrom": {"O158–Al230": 3.45, "O181–Al209": 3.06, "Al182–O239": 2.59, "O212–Al231": 2.49}}, {"eV_higher": 1.38, "net_spin_moment_mu_B": 0, "new_bonds_angstrom": {"Ga137–F286": 2.1, "Ga139–F287": 2.2, "Ga140–F286": 2.1, "Al143–F287": 1.72}}, {"eV_higher": 1.54, "net_spin_moment_mu_B": 0, "new_bonds_angstrom": {"Ga107–F287": 1.98, "Ga137–F287": 1.98, "Ga140–F286": 1.98, "Al143–F286": 1.8}}, {"eV_higher": 1.81, "net_spin_moment_mu_B": 0, "new_bonds_angstrom": {"Ga107–F287": 1.93, "Ga137–F286": 1.85, "Ga140–F286": 1.9, "Al143–F287": 1.77}}, {"eV_higher": 1.86, "net_spin_moment_mu_B": 0, "new_bonds_angstrom": {"Ga140–F287": 1.88, "Al143–F286": 1.89}}, {"eV_higher": 2.39, "net_spin_moment_mu_B": 0, "new_bonds_angstrom": {"Ga107–O155": 2.1, "Ga111–F287": 1.95, "Ga117–F287": 2.07, "Ga120–F287": 1.99, "Ga137–O155": 2.0, "Ga137–O181": 1.89, "Ga140–O152": 1.89, "Al143–O155": 1.92, "O152–Al279": 1.84, "O181–Al213": 1.79, "Al196–F286": 1.8, "Al252–F286": 2.18}, "broken_bonds_angstrom": {"Ga137–O152": 3.18, "O152–Al196": 4.47, "O155–Al213": 3.77, "O155–Al279": 4.63, "O181–Al209": 4.88, "O181–Al252": 3.98, "Al182–O239": 2.57, "Al226–O260": 2.62}}]}, "charge 0": {"HSE06": [{"eV_higher": 1.03, "net_spin_moment_mu_B": 1, "new_bonds_angstrom": {"Ga107–F286": 1.89, "Ga140–O158": 1.92, "Al143–F286": 1.94, "Al143–F287": 1.89, "Al230–F287": 1.99}, "broken_bonds_angstrom": {"O158–Al230": 3.47}}, {"eV_higher": 1.16, "net_spin_moment_mu_B": 1, "new_bonds_angstrom": {"Ga107–F286": 2.05, "Ga139–F287": 2.16, "Ga140–F286": 2.08, "Al143–F286": 2.14, "Al143–F287": 1.75}}], "r²SCAN": [{"eV_higher": 1.13, "net_spin_moment_mu_B": 1, "new_bonds_angstrom": {"Ga107–F286": 1.9, "Ga140–O158": 1.92, "Al143–F286": 1.94, "Al143–F287": 1.9, "Al230–F287": 1.96}, "broken_bonds_angstrom": {"O158–Al230": 3.47}}, {"eV_higher": 1.24, "net_spin_moment_mu_B": 1, "new_bonds_angstrom": {"Ga107–F286": 2.06, "Ga139–F287": 2.15, "Ga140–F286": 2.08, "Al143–F286": 2.12, "Al143–F287": 1.76}}, {"eV_higher": 1.39, "net_spin_moment_mu_B": 1, "new_bonds_angstrom": {"Ga137–F286": 1.91, "Ga140–F287": 1.97, "Al143–F286": 1.84, "Al143–F287": 2.03, "Al228–F287": 1.91}}, {"eV_higher": 1.59, "net_spin_moment_mu_B": 1, "new_bonds_angstrom": {"Ga107–F286": 2.07, "Ga140–F287": 1.9, "Al143–F286": 1.84}}]}, "charge −1": {"HSE06": [{"eV_higher": 0.14, "net_spin_moment_mu_B": 0, "new_bonds_angstrom": {"Ga107–O155": 1.9, "Ga137–O155": 1.91, "Ga140–F286": 2.05, "Al143–O155": 1.84, "O181–Al213": 1.88, "Al213–F287": 1.8, "Al214–O238": 1.91, "Al279–F286": 1.85, "Al279–F287": 1.84}, "broken_bonds_angstrom": {"Ga140–O155": 2.61, "O155–Al213": 4.61, "O155–Al279": 5.03, "O181–Al209": 2.55, "O238–Al279": 2.77}}, {"eV_higher": 0.45, "net_spin_moment_mu_B": 0, "new_bonds_angstrom": {"Ga107–Ga140": 2.66, "Ga137–F286": 1.89, "Ga140–F287": 2.04, "Al143–F286": 1.82, "Al143–F287": 1.97, "Al228–F287": 1.89}}, {"eV_higher": 0.56, "net_spin_moment_mu_B": 0, "new_bonds_angstrom": {"Ga107–Ga140": 2.63, "Ga137–F286": 1.91, "Ga139–F287": 2.18, "Ga142–F287": 2.19, "Al143–F286": 1.84, "Al143–F287": 1.75}}], "r²SCAN": [{"eV_higher": 0.16, "net_spin_moment_mu_B": 0, "new_bonds_angstrom": {"Ga107–O155": 1.9, "Ga137–O155": 1.92, "Ga140–F286": 2.04, "Al143–O155": 1.84, "O181–Al213": 1.88, "Al213–F287": 1.8, "Al214–O238": 1.9, "Al279–F286": 1.85, "Al279–F287": 1.84}, "broken_bonds_angstrom": {"Ga140–O155": 2.61, "O155–Al213": 4.62, "O155–Al279": 5.04, "O181–Al209": 2.54, "O238–Al279": 2.77}}, {"eV_higher": 0.52, "net_spin_moment_mu_B": 0, "new_bonds_angstrom": {"Ga107–Ga140": 2.65, "Ga137–F286": 1.89, "Ga140–F287": 2.03, "Al143–F286": 1.82, "Al143–F287": 1.98, "Al228–F287": 1.89}}, {"eV_higher": 0.64, "net_spin_moment_mu_B": 0, "new_bonds_angstrom": {"Ga107–Ga140": 2.62, "Ga137–F286": 1.91, "Ga139–F287": 2.18, "Ga142–F287": 2.19, "Al143–F286": 1.84, "Al143–F287": 1.76}}, {"eV_higher": 0.78, "net_spin_moment_mu_B": 0, "new_bonds_angstrom": {"Ga107–F286": 1.96, "Ga137–Ga140": 2.63, "Al143–F286": 1.86, "Al143–F287": 1.76, "Al214–O238": 2.26}}, {"eV_higher": 1.06, "net_spin_moment_mu_B": 0, "new_bonds_angstrom": {"Ga107–F287": 1.96, "Ga136–F286": 2.16, "Ga137–Ga140": 2.66, "Al143–F287": 1.78, "Al186–F286": 1.88}}, {"eV_higher": 1.21, "net_spin_moment_mu_B": 0, "new_bonds_angstrom": {"Ga107–F286": 1.89, "Ga137–Ga140": 2.66, "Ga140–O158": 1.97, "Al143–F286": 1.83, "Al143–F287": 1.9, "Al214–O238": 2.29, "Al230–F287": 1.9}, "broken_bonds_angstrom": {"O158–Al230": 3.44}}, {"eV_higher": 1.26, "net_spin_moment_mu_B": 0, "new_bonds_angstrom": {"Ga107–Ga137": 2.71, "Ga136–F286": 2.0, "Ga140–F287": 1.97, "Al143–F287": 1.76, "Al148–F286": 2.07}}, {"eV_higher": 7.43, "net_spin_moment_mu_B": 0, "new_bonds_angstrom": {"Ga107–Ga140": 2.61, "Ga137–Al213": 2.68, "Ga140–F287": 2.09, "Al143–F287": 1.79, "O152–O155": 1.48, "O152–Al279": 1.86, "Al178–O217": 2.13, "O181–Al213": 1.83, "O212–Al228": 2.09, "Al213–F286": 1.75, "Al214–O238": 1.84, "Al228–F287": 2.19, "Al230–F286": 1.88}, "broken_bonds_angstrom": {"Ga137–O152": 3.26, "O152–Al196": 4.28, "O155–Al213": 2.98, "O181–Al209": 3.32, "Al182–O239": 2.7, "Al213–O238": 3.46, "Al226–O260": 2.69}}]}, "charge −2": {"r²SCAN": [{"eV_higher": 0.35, "net_spin_moment_mu_B": 1, "new_bonds_angstrom": {"Ga107–Ga140": 2.75, "Ga107–F287": 2.1, "Ga137–Ga140": 2.72, "Al143–F287": 1.75, "Al186–F286": 1.84}}]}, "charge −3": {"r²SCAN": [{"eV_higher": 1.05, "net_spin_moment_mu_B": 0, "new_bonds_angstrom": {"Ga107–Ga140": 2.48, "Ga107–F287": 2.18, "Ga137–Ga140": 2.6, "Al143–F287": 1.75, "Al186–F286": 1.8, "Al199–F286": 2.03, "Al214–O238": 2.02}, "broken_bonds_angstrom": {"Ga140–O155": 2.52, "O238–Al279": 2.49}}, {"eV_higher": 1.22, "net_spin_moment_mu_B": 0, "new_bonds_angstrom": {"Al106–F287": 1.96, "Ga107–Ga140": 2.59, "Ga107–F287": 1.99, "Ga110–F287": 2.14, "Al186–F286": 1.81}}, {"eV_higher": 1.73, "net_spin_moment_mu_B": 0, "new_bonds_angstrom": {"Ga107–Ga140": 2.59, "Ga113–F286": 2.1, "Al114–F286": 1.79, "Ga117–F286": 2.06, "Ga137–Al143": 2.75, "Al141–F287": 1.92, "Al214–F287": 1.8}, "broken_bonds_angstrom": {"Al196–O234": 2.67}}, {"eV_higher": 3.12, "net_spin_moment_mu_B": 0, "new_bonds_angstrom": {"Al106–F286": 2.01, "Ga107–Ga140": 2.6, "Ga107–F286": 1.99, "Ga110–F286": 2.13, "Ga113–F287": 2.1, "Al114–F287": 1.8, "Ga117–F287": 2.07, "Ga137–Al143": 2.79}}]}}, "charges_tried_and_not_held_with_the_passivant": {"HSE06": {"+3": "the charge or a change of bonds went elsewhere in the stack"}, "r²SCAN": {"+3": "a hole lay in the stack's own filled states, wholly or in part", "−4": "an electron lay in the stack's own empty states, wholly or in part"}}, "run_times": ["r²SCAN relaxation in our DFT code, 87 runs (284 to 286 atoms): 55 to 1,966 s each on 16 vCPUs (AMD EPYC, Intel Xeon, Intel Xeon 6975P-C, Intel Xeon Platinum 8488C).", "search of the defect's forms with the learned potential PET-MAD, 6 runs (284 to 286 atoms): 283 to 788 s each on 16 vCPUs (AMD EPYC, Intel Xeon).", "r²SCAN single point with a search for lower states in our DFT code, 14 runs (284 to 286 atoms): 111 to 679 s each on 16 vCPUs (AMD EPYC, Intel Xeon, Intel Xeon 6975P-C).", "r²SCAN rough single points on the proposed forms in our DFT code, 13 runs (284 to 286 atoms): 98 to 286 s each on 16 vCPUs (AMD EPYC, AMD EPYC 9755, Intel Xeon, Intel Xeon 6975P-C, Intel Xeon Platinum 8488C).", "relaxations with a learned potential, and not DFT, 30 runs (284 to 286 atoms): 8 to 21 s each on one shared H100.", "HSE06 relaxation in our DFT code, 4 runs (285 to 286 atoms): 322 to 924 s each on 16 vCPUs (AMD EPYC, Intel Xeon).", "HSE06 single point with a search for lower states in our DFT code, 8 runs (284 to 285 atoms): 33 to 64 s each on one H200.", "HSE06 relaxation in our DFT code, 7 runs (284 atoms): 13 to 27 s each on one H200.", "r²SCAN relaxation in our DFT code, 72 runs (284 to 286 atoms): 10 to 30 s each on one H100.", "r²SCAN single point with a search for lower states in our DFT code, 11 runs (284 to 286 atoms): 12 to 21 s each on one H100.", "HSE06 relaxation in our DFT code, 17 runs (284 to 286 atoms): 15 to 37 s each on one H100.", "HSE06 single point with a search for lower states in our DFT code, 16 runs (284 to 286 atoms): 36 to 89 s each on one H100.", "HISS single point with a search for lower states in our DFT code, 6 runs (284 to 286 atoms): 51 to 75 s each on one H100.", "HISS single point with a search for lower states in our DFT code, 7 runs (284 to 285 atoms): 48 to 80 s each on one H200.", "TASK single point with a search for lower states in our DFT code, 6 runs (284 to 286 atoms): 13 to 19 s each on one H100.", "TASK single point with a search for lower states in our DFT code, 7 runs (284 to 285 atoms): 141 to 351 s each on 16 vCPUs (AMD EPYC, Intel Xeon).", "HSE06 relaxation in our DFT code, 7 runs (286 atoms): 526 to 2,587 s each on 32 vCPUs (AMD EPYC, Intel Xeon)."]}